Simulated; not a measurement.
{"formula": "CaSnP4O12", "space_group": "C2/c", "property": "electronic permittivity and Born charges", "method": {"name": "HSE06 perturbation theory, with the ions held, on the structure from r²SCAN", "program": "dft", "known_error": "In our tests of HSE06 on 19 crystals without moments, the electronic permittivity was typically 2% from the measured one, and at worst 35% too low."}, "notes": ["The indices and the reflectance, at normal incidence, hold well below the gap and above the vibrations, and the polarisability is by Clausius and Mossotti's relation. A single permittivity is a mean over directions, and the single index and the reflectance follow from the mean electronic permittivity. The principal indices are listed lowest first, and the birefringence is their spread.", "Tensors have x along a and y in the plane of a and b, and a Born tensor is that of the atom at its site's listed position, with a row for each direction of the field. An element's sites are numbered in the structure's order.", "The values leave out spin–orbit coupling.", "The remaining notes are on the crystal's structure and ground state.", "The gap in r²SCAN is typically 20 to 30% too narrow, by our tests.", "With spin–orbit coupling a gap in r²SCAN is usually too narrow, so it needn't be nearer the real one than the gap without."], "caution": "Some of these results are doubtful; see the notes after them.", "structure": {"cell": {"a": 12.969, "b": 8.772, "c": 11.064, "beta": 120.56}, "sites": [["Ca", "4e", 0, 0.5277, 0.25], ["Sn", "4c", 0.25, 0.25, 0], ["P", "8f", 0.005, 0.231, 0.4782], ["P", "8f", 0.184, 0.0057, 0.68], ["O", "8f", 0.0321, 0.2687, 0.9164], ["O", "8f", 0.0429, 0.3561, 0.4205], ["O", "8f", 0.1022, 0.1425, 0.1523], ["O", "8f", 0.1069, 0.1029, 0.5397], ["O", "8f", 0.2065, 0.4554, 0.8232], ["O", "8f", 0.1998, 0.0846, 0.8061]], "relaxed_in": "r²SCAN", "starting_structure": "a calculated one from the Materials Project"}, "values": {"electronic_permittivity": 2.59, "refractive_index": 1.61, "principal_refractive_indices": [1.595, 1.606, 1.629], "birefringence": 0.034, "reflectance_below_the_gap": 0.055, "electronic_polarisability_Å3_per_formula_unit": 22.4, "electronic_permittivity_tensor": [[2.62, 0, -0.05], [0, 2.58, 0], [-0.05, 0, 2.58]], "born_charges_e": [{"site": "Ca", "mean": 2.61, "tensor": [[2.54, 0, -0.1], [0, 2.64, 0], [0.12, 0, 2.65]]}, {"site": "Sn", "mean": 3.46, "tensor": [[3.37, 0.11, -0.39], [0.09, 3.1, 0.24], [-0.38, 0.46, 3.9]]}, {"site": "P1", "mean": 3.63, "tensor": [[3.77, -0.17, -0.36], [-0.09, 3.87, 0.24], [0.22, -0.5, 3.25]]}, {"site": "P2", "mean": 3.72, "tensor": [[3.73, -0.67, 0.51], [-0.76, 3.75, 0.05], [-0.17, 0.63, 3.68]]}, {"site": "O1", "mean": -1.77, "tensor": [[-2.7, -0.17, 0.29], [-0.35, -1.19, 0.44], [0.16, 0.24, -1.41]]}, {"site": "O2", "mean": -1.54, "tensor": [[-1.37, -0.56, 0.49], [-0.5, -1.88, 0.56], [0.24, 0.53, -1.36]]}, {"site": "O3", "mean": -1.74, "tensor": [[-1.49, 0.58, -0.49], [0.73, -2.12, 0.78], [-0.56, 0.83, -1.61]]}, {"site": "O4", "mean": -1.78, "tensor": [[-1.49, 0.97, -0.66], [0.73, -1.98, 0.86], [-0.54, 0.92, -1.88]]}, {"site": "O5", "mean": -1.85, "tensor": [[-2.36, -0.71, 0.15], [-0.77, -1.72, 0.7], [0.2, 0.69, -1.47]]}, {"site": "O6", "mean": -1.71, "tensor": [[-1.05, 0.39, 0.31], [0.52, -1.6, -1.1], [0.58, -1.17, -2.49]]}]}, "ground_state": {"method": "r²SCAN", "program": "dft", "energy_above_hull_meV_per_atom": 56, "magnetic_order": "none"}, "notes_on_the_results": {"notes": ["The structure's stability wasn't tested in HSE06. In r²SCAN a vibration at Γ is imaginary, at 92i cm⁻¹.", "The remaining notes are on the crystal's structure and ground state.", "The crystal's relaxation moved far from the starting structure."]}, "run_times": {"this_property": ["HSE06 single point (36 atoms, 9 k-points): 59 s on 16 vCPUs (Intel Xeon).", "HSE06 DFPT permittivity and Born charges with their ground state (36 atoms, 9 k-points, further k-points of its own for the field's response): 95 s on 32 vCPUs (Intel Xeon).", "Together these used 66 vCPU-minutes."]}}